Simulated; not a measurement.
{"formula": "SrCa2MnBr8", "space_group": "P2/m", "property": "band gap", "method": {"name": "HSE06, without phonons or spin–orbit coupling", "program": "dft"}, "notes": ["Whether the gap is direct is judged in the zone of the magnetic cell, which is twice as large as the crystal's primitive cell and folds its bands.", "Excitations within a partly filled d shell can absorb light far below this gap.", "The remaining notes are on the crystal's structure and ground state.", "r²SCAN+U+rVV10 can choose the wrong magnetic order, or give one to a crystal that really has none."], "caution": "The crystal's structure or ground state is in some doubt; see the notes after the results.", "structure": {"cell": {"a": 6.477, "b": 8.588, "c": 6.841, "beta": 90.38}, "sites": [["Sr", "1a", 0, 0, 0], ["Ca", "2l", 0.5, 0.2606, 0.5], ["Mn", "1b", 0, 0.5, 0], ["Br", "2m", 0.2634, 0, 0.6417], ["Br", "2n", 0.2446, 0.5, 0.6691], ["Br", "4o", 0.2411, 0.276, 0.1537]], "relaxed_in": "r²SCAN+U+rVV10 (U = 1.7 eV on Mn)", "starting_structure": "a calculated one from the Alexandria database"}, "values": {"band_gap_eV": 5.15, "gap_type": "indirect", "least_direct_gap_eV": 5.22, "sizes_of_the_largest_moments_within_atomic_spheres_μB": {"Mn": 4.58}}, "ground_state": {"method": "r²SCAN+U+rVV10", "program": "dft", "energy_above_hull_meV_per_atom": 39, "band_gap_eV": 4.45, "magnetic_order": "antiferromagnetic", "kind_of_order_is_decided_in_this_method": false}, "notes_on_the_results": {"notes": ["The remaining notes are on the crystal's structure and ground state.", "The magnetic order is undecided, since the lowest states are too close to rank with confidence.", "The gap depends on the order: in r²SCAN+U+rVV10 and on the same k-points, another state, with a net moment of 5.0 μB per formula unit, has a gap that is 0.19 eV narrower."], "on_the_method": {"known_error": "We have no test on such salts of divalent manganese, and in our tests on ten ionic halides without moments, to which it gave 4 to 6 eV, HSE06 was 1.1 to 2.6 eV narrower than the measured band gap."}}, "run_times": {"this_property": ["HSE06 single point with band energies (24 atoms, 8 k-points, bands at 4 k-points, spin-polarised): 53 s on 32 vCPUs (Intel Xeon)."]}}